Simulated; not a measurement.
{"series": "Ions by the loss of H from SnHBrₙ, in the gas", "what_changes": "the number of Br ligands, n", "about": "These values are gathered from the members' own records, and the series may have further members that aren't given here. A pair of members is compared in the methods that have both. The methods disagree on it if two put it in opposite orders, each by more than any stated margin, and it's otherwise too close to tell if one is within that margin. Signs are counted likewise. A percentage is null where the mean size is within the margin. Agreement between methods doesn't show that they're right.", "quantities": [{"quantity": "the threshold at 0 K of dissociative attachment, with the electron on what is lost, in eV", "methods_and_checks": ["A threshold is the least energy that an electron has to bring for the parts at rest, with no barrier or resonance calculated, and a negative one means that the step gives out energy. Single points in PySCF, in a triple-zeta basis with diffuse functions (quadruple zeta for CCSD(T)), on ωB97X-D3(BJ) structures, with a shared spin–orbit shift and, unless the value is vertical, zero-point energy. A member may never have been made. Each ion has the lowest form that any start reached. Other isomers weren't searched for, and may lie lower. Thresholds of attachment aren't checked against measurements."], "members": [{"member": "e⁻ + SnH → Sn + H⁻", "note": "One determinant may give only part of the spin–orbit lowering of the free Sn, so thresholds that produce it may be too high.", "ωB97M-V": 1.79, "PBE0-D3(BJ)": 1.88, "r²SCAN-D4": 1.85, "B2GP-PLYP-D3(BJ)": 1.94, "CCSD(T)": 1.79}, {"member": "e⁻ + SnHBr → SnBr + H⁻", "ωB97M-V": 1.73, "PBE0-D3(BJ)": 1.82, "r²SCAN-D4": 1.76, "B2GP-PLYP-D3(BJ)": 1.89, "CCSD(T)": 1.78}, {"member": "e⁻ + SnHBr2 → SnBr2 + H⁻", "ωB97M-V": 0.36, "PBE0-D3(BJ)": 0.5, "r²SCAN-D4": 0.5, "B2GP-PLYP-D3(BJ)": 0.44, "CCSD(T)": 0.34}, {"member": "e⁻ + SnHBr3 → SnBr3 + H⁻", "ωB97M-V": 2.06, "PBE0-D3(BJ)": 2.08, "r²SCAN-D4": 1.97, "B2GP-PLYP-D3(BJ)": 2.19, "CCSD(T)": 2.14}], "agreement": {"margin": 0.05, "all methods": {"on_each_member's_sign": {"agree": 4, "disagree": 0}, "on_each_pair's_order": {"agree": 5, "disagree": 0, "too_close_to_tell": 1}}, "PBE0-D3(BJ) against ωB97M-V": {"on_each_member's_sign": {"agree": 4, "disagree": 0}, "on_each_pair's_order": {"agree": 6, "disagree": 0}, "mean_difference": 0.085, "mean_absolute_difference_as_percent_of_the_mean_size": 5.7, "mean_absolute_difference_in_changes_between_members_as_percent_of_their_mean_size": 7.0}, "r²SCAN-D4 against ωB97M-V": {"on_each_member's_sign": {"agree": 4, "disagree": 0}, "on_each_pair's_order": {"agree": 6, "disagree": 0}, "mean_difference": 0.035, "mean_absolute_difference_as_percent_of_the_mean_size": 5.4, "mean_absolute_difference_in_changes_between_members_as_percent_of_their_mean_size": 14.0}, "B2GP-PLYP-D3(BJ) against ωB97M-V": {"on_each_member's_sign": {"agree": 4, "disagree": 0}, "on_each_pair's_order": {"agree": 5, "disagree": 0, "too_close_to_tell": 1}, "mean_difference": 0.13, "mean_absolute_difference_as_percent_of_the_mean_size": 8.8, "mean_absolute_difference_in_changes_between_members_as_percent_of_their_mean_size": 5.0}, "CCSD(T) against ωB97M-V": {"on_each_member's_sign": {"agree": 4, "disagree": 0}, "on_each_pair's_order": {"agree": 5, "disagree": 0, "too_close_to_tell": 1}, "mean_difference": 0.0275, "mean_absolute_difference_as_percent_of_the_mean_size": 2.5, "mean_absolute_difference_in_changes_between_members_as_percent_of_their_mean_size": 6.8}}}, {"quantity": "the threshold at 0 K of dissociative ionisation, in eV", "methods_and_checks": ["A threshold is the least energy that an electron has to bring for the parts at rest, with no barrier or resonance calculated, and a negative one means that the step gives out energy. Single points in PySCF, in a triple-zeta basis with diffuse functions (quadruple zeta for CCSD(T)), on ωB97X-D3(BJ) structures, with a shared spin–orbit shift and, unless the value is vertical, zero-point energy. A member may never have been made. Each ion has the lowest form that any start reached. Other isomers weren't searched for, and may lie lower. The check that follows covers only the members that are marked as within it. On 16 measured thresholds of dissociative ionisation (of halomethanes, three hydrides and three carbonyls), ωB97M-V is off by a mean of 0.25 eV (2.1%), which passes the limit of 3% that was set beforehand, as do its trends."], "members": [{"member": "e⁻ + SnH → Sn⁺ + H + 2 e⁻", "ωB97M-V": 9.59, "PBE0-D3(BJ)": 9.62, "r²SCAN-D4": 9.78, "B2GP-PLYP-D3(BJ)": 9.51, "CCSD(T)": 9.65}, {"member": "e⁻ + SnHBr → SnBr⁺ + H + 2 e⁻", "ωB97M-V": 9.59, "PBE0-D3(BJ)": 9.52, "r²SCAN-D4": 9.6, "B2GP-PLYP-D3(BJ)": 9.45, "CCSD(T)": 9.59}, {"member": "e⁻ + SnHBr2 → SnBr2⁺ + H + 2 e⁻", "ωB97M-V": 10.6, "PBE0-D3(BJ)": 10.47, "r²SCAN-D4": 10.54, "B2GP-PLYP-D3(BJ)": 10.43, "CCSD(T)": 10.6}, {"member": "e⁻ + SnHBr3 → SnBr3⁺ + H + 2 e⁻", "ωB97M-V": 11.08, "PBE0-D3(BJ)": 10.93, "r²SCAN-D4": 10.99, "B2GP-PLYP-D3(BJ)": 10.93, "CCSD(T)": 11.08}], "agreement": {"margin": 0.05, "all methods": {"on_each_member's_sign": {"agree": 4, "disagree": 0}, "on_each_pair's_order": {"agree": 5, "disagree": 0, "too_close_to_tell": 1}}, "PBE0-D3(BJ) against ωB97M-V": {"on_each_member's_sign": {"agree": 4, "disagree": 0}, "on_each_pair's_order": {"agree": 5, "disagree": 0, "too_close_to_tell": 1}, "mean_difference": -0.08, "mean_absolute_difference_as_percent_of_the_mean_size": 0.9, "mean_absolute_difference_in_changes_between_members_as_percent_of_their_mean_size": 10.9}, "r²SCAN-D4 against ωB97M-V": {"on_each_member's_sign": {"agree": 4, "disagree": 0}, "on_each_pair's_order": {"agree": 5, "disagree": 0, "too_close_to_tell": 1}, "mean_difference": 0.0125, "mean_absolute_difference_as_percent_of_the_mean_size": 0.9, "mean_absolute_difference_in_changes_between_members_as_percent_of_their_mean_size": 16.6}, "B2GP-PLYP-D3(BJ) against ωB97M-V": {"on_each_member's_sign": {"agree": 4, "disagree": 0}, "on_each_pair's_order": {"agree": 5, "disagree": 0, "too_close_to_tell": 1}, "mean_difference": -0.135, "mean_absolute_difference_as_percent_of_the_mean_size": 1.3, "mean_absolute_difference_in_changes_between_members_as_percent_of_their_mean_size": 5.1}, "CCSD(T) against ωB97M-V": {"on_each_member's_sign": {"agree": 4, "disagree": 0}, "on_each_pair's_order": {"agree": 5, "disagree": 0, "too_close_to_tell": 1}, "mean_difference": 0.015, "mean_absolute_difference_as_percent_of_the_mean_size": 0.1, "mean_absolute_difference_in_changes_between_members_as_percent_of_their_mean_size": 3.3}}}, {"quantity": "the threshold at 0 K of dissociative attachment, with the electron on what remains, in eV", "methods_and_checks": ["A threshold is the least energy that an electron has to bring for the parts at rest, with no barrier or resonance calculated, and a negative one means that the step gives out energy. Single points in PySCF, in a triple-zeta basis with diffuse functions (quadruple zeta for CCSD(T)), on ωB97X-D3(BJ) structures, with a shared spin–orbit shift and, unless the value is vertical, zero-point energy. A member may never have been made. Each ion has the lowest form that any start reached. Other isomers weren't searched for, and may lie lower. Thresholds of attachment aren't checked against measurements."], "members": [{"member": "e⁻ + SnH → Sn⁻ + H", "ωB97M-V": 1.44, "PBE0-D3(BJ)": 1.22, "r²SCAN-D4": 1.17, "B2GP-PLYP-D3(BJ)": 1.33, "CCSD(T)": 1.28}, {"member": "e⁻ + SnHBr → SnBr⁻ + H", "ωB97M-V": 1.12, "PBE0-D3(BJ)": 0.97, "r²SCAN-D4": 0.94, "B2GP-PLYP-D3(BJ)": 1.04, "CCSD(T)": 1.06}, {"member": "e⁻ + SnHBr2 → SnBr2⁻ + H", "ωB97M-V": -0.62, "PBE0-D3(BJ)": -0.65, "r²SCAN-D4": -0.59, "B2GP-PLYP-D3(BJ)": -0.73, "CCSD(T)": -0.66}, {"member": "e⁻ + SnHBr3 → SnBr3⁻ + H", "ωB97M-V": -1.19, "PBE0-D3(BJ)": -1.25, "r²SCAN-D4": -1.25, "B2GP-PLYP-D3(BJ)": -1.34, "CCSD(T)": -1.2}], "agreement": {"margin": 0.05, "all methods": {"on_each_member's_sign": {"agree": 4, "disagree": 0}, "on_each_pair's_order": {"agree": 6, "disagree": 0}}, "PBE0-D3(BJ) against ωB97M-V": {"on_each_member's_sign": {"agree": 4, "disagree": 0}, "on_each_pair's_order": {"agree": 6, "disagree": 0}, "mean_difference": -0.115, "mean_absolute_difference_as_percent_of_the_mean_size": 10.5, "mean_absolute_difference_in_changes_between_members_as_percent_of_their_mean_size": 6.9}, "r²SCAN-D4 against ωB97M-V": {"on_each_member's_sign": {"agree": 4, "disagree": 0}, "on_each_pair's_order": {"agree": 6, "disagree": 0}, "mean_difference": -0.12, "mean_absolute_difference_as_percent_of_the_mean_size": 12.4, "mean_absolute_difference_in_changes_between_members_as_percent_of_their_mean_size": 10.6}, "B2GP-PLYP-D3(BJ) against ωB97M-V": {"on_each_member's_sign": {"agree": 4, "disagree": 0}, "on_each_pair's_order": {"agree": 6, "disagree": 0}, "mean_difference": -0.113, "mean_absolute_difference_as_percent_of_the_mean_size": 10.3, "mean_absolute_difference_in_changes_between_members_as_percent_of_their_mean_size": 2.2}, "CCSD(T) against ωB97M-V": {"on_each_member's_sign": {"agree": 4, "disagree": 0}, "on_each_pair's_order": {"agree": 6, "disagree": 0}, "mean_difference": -0.0675, "mean_absolute_difference_as_percent_of_the_mean_size": 6.2, "mean_absolute_difference_in_changes_between_members_as_percent_of_their_mean_size": 4.9}}}]}